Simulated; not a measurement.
{"formula": "Li2CoMnCl6", "space_group": "R3", "property": "band gap", "method": {"name": "HSE06, without phonons or spin–orbit coupling", "program": "dft", "known_error": "In our tests on 44 magnetic insulators of 3d metals, HSE06 missed the measured gap, mostly an edge of absorption, by 0.7 eV on average, and was usually too wide."}, "notes": ["Excitations within a partly filled d shell can absorb light far below this gap.", "The remaining notes are on the crystal's structure and ground state.", "r²SCAN+U can choose the wrong magnetic order, or give one to a crystal that really has none."], "values": {"band_gap_eV": 4.08, "gap_type": "direct", "valence_top_at": "Γ", "conduction_bottom_at": "Γ", "least_direct_gap_eV": 4.08, "sizes_of_the_largest_moments_within_atomic_spheres_μB": {"Mn": 4.48, "Co": 2.68}}, "structure": {"cell": {"a": 6.309, "c": 17.207}, "sites": [["Li", "3a", 0, 0, 0], ["Li", "3a", 0, 0, 0.4976], ["Co", "3a", 0, 0, 0.6924], ["Mn", "3a", 0, 0, 0.1938], ["Cl", "9b", 0.0203, 0.3417, 0.7643], ["Cl", "9b", 0.025, 0.6705, 0.2672]], "relaxed_in": "r²SCAN+U (U = 2.3 eV on Co and 1.7 eV on Mn)", "starting_structure": "a calculated one from the Alexandria database"}, "ground_state": {"method": "r²SCAN+U", "program": "dft", "energy_above_hull_meV_per_atom": 29, "band_gap_eV": 3.02, "magnetic_order": "ferrimagnetic"}, "notes_on_the_results": {"notes": ["Both edges belong to the majority spin."]}, "run_times": {"this_property": ["HSE06 single point with band energies (10 atoms, 3×3×3 k-mesh, bands at 4 k-points, spin-polarised): 18 s on 16 vCPUs (AMD EPYC)."]}}